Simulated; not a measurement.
{"formula": "Sm2SiAt2", "space_group": "R-3m", "property": "effective masses", "method": {"name": "r²SCAN+rVV10 without spin–orbit coupling or phonons, as the bare bands' conductivity masses, averaged over each edge's carriers at 300 K", "program": "Our DFT code and BoltzTraP2 26.3.1", "known_error": "We have no test with 4f electrons in the core, and in our tests on two lead chalcogenides, of whose gaps spin–orbit coupling takes much, masses without it were about four times the measured ones or more."}, "notes": ["A carrier's mass is the harmonic mean over directions.", "The distance to the next band is the least at one k-point, among the states within 0.1 eV of the edge.", "Spin–orbit coupling on its heavy atoms can change the masses markedly.", "Real 4f levels, which are left out, can lie within the gap, and then take the place of a band edge.", "Spin–orbit coupling splits a degenerate valence top, and can make the holes' density-of-states mass lighter.", "Coordinates of k are in the reciprocal axes of the conventional cell.", "The remaining notes are on the crystal's structure and ground state.", "Nearly all the compounds of At from which the hull is built are copies of like elements' compounds, so a missing competing phase is likelier than usual.", "Sm is calculated as trivalent, with its 4f electrons held in the core, so their moment and levels are left out. Its PAW file is pslibrary's, regenerated with an added f projector that was set by agreement with VASP."], "caution": "Some of these results are doubtful; see the notes after them.", "values": {"electron_mass_mₑ": 0.29, "electron_masses_by_direction_mₑ": {"in the ab plane": 0.2, "along c": 6.4}, "electron_density_of_states_mass_mₑ": 1.5, "effective_density_of_conduction_states_at_300_K_per_cm3": 4.6e+19, "conduction_bottom_at": "zone-boundary point k = (0.5, 0, 0.5)", "distance_to_the_next_conduction_band_eV": 2.58, "hole_mass_mₑ": 0.72, "hole_masses_by_direction_mₑ": {"in the ab plane": 0.51, "along c": 3.8}, "hole_density_of_states_mass_mₑ": 1.4, "effective_density_of_valence_states_at_300_K_per_cm3": 4.3e+19, "valence_top_at": "Γ", "distance_to_the_next_valence_band_eV": 0.0}, "structure": {"cell": {"a": 4.31, "c": 32.753}, "sites": [["Sm", "6c", 0, 0, 0.3819], ["Si", "3a", 0, 0, 0], ["At", "6c", 0, 0, 0.2194]], "relaxed_in": "r²SCAN+rVV10", "starting_structure": "a guess, made by putting other elements into another crystal's structure, with its cell estimated from like compounds, by learned potentials and a fit to DFT's volumes"}, "ground_state": {"method": "r²SCAN+rVV10", "program": "our DFT code", "energy_above_hull_meV_per_atom": 0, "magnetic_order_without_4f_moments": "none"}, "notes_on_the_results": {"notes": ["Two bands meet at the valence top, to within 5 meV.", "Spin–orbit coupling, which is left out, may take much of so narrow a gap or invert it, which would make these masses false.", "The remaining notes are on the crystal's structure and ground state.", "Sm's empty 4f level may really lie below the conduction band, and narrow the gap. Spin–orbit coupling, left out unless a result names it, is strong in At. In our r²SCAN tests it raised four astatides' formation energies by 0.2 eV per At atom, lowered KAtF₄'s by as much, and narrowed the astatides' gaps by up to 0.9 eV.", "A further run in VASP shows that spin–orbit coupling may open, close or invert a gap in the ground state.", "In r²SCAN+rVV10, a gap as narrow as this crystal's is often half the real one, or less."]}, "run_times": {"this_property": ["Our DFT code, r²SCAN+rVV10 single point with band energies (5 atoms, 147 k-points, bands at 48 k-points): 23 s on 4 vCPUs (Intel Xeon).", "Our DFT code, r²SCAN+rVV10 single point with band energies, 5 runs (5 atoms, 147 k-points): from 7 s (bands at 259 k-points) to 22 s (bands at 320 k-points) on 16 vCPUs, summing to 72 s.", "BoltzTraP2, band interpolation and Boltzmann transport (5 atoms, 3 bands, 723 irreducible k-points): 38 s on 4 vCPUs (AMD EPYC).", "Together these used 23 vCPU-minutes."]}}